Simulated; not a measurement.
{"formula": "Ag2CuPO4", "space_group": "P1", "property": "quasiparticle band gap", "method": {"name": "G₀W₀ from r²SCAN with the DFT code's correction for the incomplete basis, without phonons or spin–orbit coupling, but for the values that name the coupling", "program": "The DFT code, with the basis correction from", "known_error": "In our tests on 40 compounds of Cu, G₀W₀ from r²SCAN with the basis correction and the self-energy's diagonal alone missed 26 measured band gaps by 0.3 eV on average (by 14% in the median) and by 0.8 at worst, and was too wide in 6 and too narrow in 20. It lay from 0.19 eV below to 0.78 eV above the 14 measured optical gaps, which excitons can lower, and differed from them by 7% in the median. Spin–orbit coupling was included in those tests."}, "notes": ["For the gap with spin–orbit coupling, each band edge is moved as the coupling moves it in r²SCAN.", "Excitons absorb light below this gap: by some tens of meV in a covalent semiconductor, by up to several tenths of an eV in an oxide, and by 1 to 4 eV where molecular ions or separate groups, such as NO₂⁻ or VO₄³⁻, hold them.", "Coordinates of k are in the reciprocal axes of the conventional cell.", "The remaining notes are on the crystal's structure and ground state.", "r²SCAN binds monovalent Cu in oxides too weakly against divalent Cu and the metal, by about 0.1 eV for each Cu atom in our test against measurement. So it makes Cu₂O unstable against CuO and Cu, though the real one is stable."], "structure": {"cell": {"a": 4.943, "b": 4.941, "c": 5.217, "alpha": 63.92, "beta": 63.77, "gamma": 84.57}, "sites": [["Ag", "1a", 0, 0, 0], ["Ag", "1a", 0.2493, 0.817, 0.4754], ["Cu", "1a", 0.3914, 0.6081, 0.032], ["P", "1a", 0.6972, 0.2441, 0.5153], ["O", "1a", 0.0062, 0.4254, 0.3734], ["O", "1a", 0.4409, 0.3694, 0.7192], ["O", "1a", 0.6313, 0.2416, 0.2531], ["O", "1a", 0.7284, 0.9109, 0.7309]], "relaxed_in": "r²SCAN", "starting_structure": "a calculated one from the Alexandria database"}, "values": {"band_gap_eV": 1.65, "gap_type": "indirect", "valence_top_at": "zone-boundary point k = (0.5, −0.5, 0)", "conduction_bottom_at": "Γ", "least_direct_gap_eV": 2.26, "least_direct_gap_at": "near k = (0.13, −0.06, 0.1)", "numerical_error_eV": 0.25, "quasiparticle_weight_at_valence_top": 0.65, "quasiparticle_weight_at_conduction_bottom": 0.71, "gap_between_the_same_states_in_r²SCAN_eV": 0.7, "gap_between_the_same_states_with_bare_exchange_eV": 8.0, "band_gap_with_spin_orbit_eV": 1.62, "valence_top_with_spin_orbit_at": "near k = (−0.31, 0.5, 0.12)", "least_direct_gap_with_spin_orbit_eV": 2.23}, "ground_state": {"method": "r²SCAN", "program": "dft", "energy_above_hull_meV_per_atom": 67, "band_gap_eV": 0.68, "magnetic_order": "none"}, "notes_on_the_results": {"notes": ["On 144 k-points, with the screening and the empty bands cut off at 100 eV, G₀W₀'s gap is an unconverged 1.51 eV between the final edge states. Extrapolating the mesh, from 64 and 144 points, changes that by 0.00 eV. The DFT code's own correction for the incomplete basis, taken from two further runs on that finer mesh, one without it and one with it and with the program's own choice of bands and screening cutoff, changes it by +0.14 eV. The numerical error is about ±0.25 eV, mostly from the basis. The basis's share of that error isn't measured for this crystal, but is taken as 40% of the correction, and at least 0.25 eV.", "The compact d levels of Ag and Cu converge very slowly with the basis in GW, so where they form a band edge, the gap rests on the DFT code's correction for that basis, and may be off by a few tenths of an eV.", "As is usual, this G₀W₀ takes only the self-energy's diagonal, and linearises the quasiparticle equation. The weights Z are from the runs without the basis correction.", "The DFT code gives the quasiparticle levels and their correction for the basis, and our own scripts extrapolate them in k-points and interpolate them onto a denser mesh of k-points."]}, "run_times": {"this_property": ["G₀W₀@r²SCAN quasiparticle energies with their ground state (8 atoms, 4×4×4 k-mesh, 274 bands, 100 eV screening cutoff): 21 s on 16 vCPUs (AMD EPYC).", "G₀W₀@r²SCAN quasiparticle energies with their ground state (8 atoms, 144 k-points, 274 bands, 100 eV screening cutoff): 60 s on 60 vCPUs (Intel Xeon).", "r²SCAN single point with band energies, 2 runs (8 atoms, 240 k-points): 17 s (bands at 3 k-points) and 28 s (bands at 92 k-points) on 4 vCPUs.", "G₀W₀@r²SCAN quasiparticle energies without the basis correction, with their ground state (8 atoms, 144 k-points, 274 bands, 100 eV screening cutoff): 5.8 min on 4 vCPUs (Intel Xeon).", "G₀W₀@r²SCAN quasiparticle energies with the basis correction, with their ground state (8 atoms, 144 k-points, 194 bands, 100 eV screening cutoff): 6.9 min on 4 vCPUs (Intel Xeon).", "r²SCAN+SOC single point with band energies (8 atoms, 175 k-points, with a search for the band edges over many further k-points): 44 s on 4 vCPUs (Intel Xeon 6975P-C).", "Together these used 2.0 vCPU-hours."]}}